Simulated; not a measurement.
{"formula": "Sr7LaFe8O24", "space_group": "Pm-3m", "property": "band gap", "method": {"name": "HSE06, without phonons or spin–orbit coupling", "program": "dft", "known_error": "In our tests HSE06 and r²SCAN disagreed on which magnets are half-metals, as on Co₂MnSi and Co₂FeSi, and we have no test of one spin's gap against measurement."}, "notes": ["HSE06 exaggerates a metal's splitting of the spins, and can make a half-metal of one that really has no such gap, or no moments.", "The calculation keeps the crystal's symmetry, so it could miss a gap that needs orbitals or charges to order, or atoms to pair.", "The remaining notes are on the crystal's structure and ground state.", "r²SCAN+U can choose the wrong magnetic order, or give one to a crystal that really has none."], "caution": "The crystal's structure or ground state is in some doubt; see the notes after the results.", "values": {"band_gap_eV": 0.0, "gap_of_one_spin_eV": 2.03, "sizes_of_the_largest_moments_within_atomic_spheres_μB": {"Fe": 3.59}}, "structure": {"cell": {"a": 7.72}, "sites": [["Sr", "1a", 0, 0, 0], ["Sr", "3c", 0, 0.5, 0.5], ["Sr", "3d", 0.5, 0, 0], ["La", "1b", 0.5, 0.5, 0.5], ["Fe", "8g", 0.2492, 0.2492, 0.2492], ["O", "12i", 0, 0.2509, 0.2509], ["O", "12j", 0.5, 0.2543, 0.2543]], "relaxed_in": "r²SCAN+U (U = 2.5 eV on Fe)", "starting_structure": "a guess, made by putting other elements into another crystal's structure, and relaxing or resizing it with learned potentials"}, "ground_state": {"method": "r²SCAN+U", "program": "dft", "energy_above_hull_meV_per_atom": 0, "band_gap_eV": 0.0, "magnetic_order": "ferromagnetic"}, "notes_on_the_results": {"notes": ["It is a half-metal in HSE06: the minority spin has a gap of 2.03 eV, with the Fermi level about 1.0 eV above the gap's lower edge.", "In r²SCAN+U it is a half-metal too.", "The remaining notes are on the crystal's structure and ground state.", "The Fe ions lie on a symmetry axis and, by a rough count from the net moment, may have their d level partly filled, and no run started from a Jahn–Teller distortion that alternates from ion to ion. So r²SCAN+U could have missed a gap that needs such a distortion, or an order of the orbitals or charges.", "The crystal comes out as a metal with its U, which suits insulators: a U favours moments, and an order of charges or orbitals that would open a gap can be missed."]}, "run_times": {"this_property": ["HSE06 single point with band energies, 2 runs (40 atoms, 32 k-points, bands at 1 k-point, spin-polarised): 54 to 72 s each on 32 vCPUs (Intel Xeon).", "PBEsol+U single point, 6 runs (40 atoms, 2×2×2 k-mesh, spin-polarised): 20 to 64 s each on 4 vCPUs (Intel Xeon), summing to 4.9 min.", "PBEsol+U search for the lowest filling of the orbitals (40 atoms, 2×2×2 k-mesh, spin-polarised, light settings): 72 s on 4 vCPUs (Intel Xeon).", "Together these used 92 vCPU-minutes."]}}